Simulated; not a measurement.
{"formula": "V3Cr3Si2", "space_group": "Pmm2", "property": "electric field gradients and quadrupole couplings", "method": {"name": "r²SCAN", "program": "dft", "known_error": "In our tests on 74 crystals, none a known magnet or with a U, 83 quadrupole couplings lay typically 10% from the measured ones, but small ones can be far off, and in four salts with nearly degenerate d orbitals Fe's Mössbauer splittings were mostly 1.6 to 3 times too large."}, "notes": ["The gradients are for atoms at rest. Vzz is the tensor's principal value of largest size. A coupling is the size of eQVzz/h, for the isotope's tabulated quadrupole moment Q (Stone, IAEA, INDC(NDS)-0833, 2021). A site's number counts its element's sites in the structure's order.", "The gradients are those of the magnetic state, whose order, uneven filling of the orbitals or slight distortion can give a site a gradient or an asymmetry that the structure's symmetry forbids. Where it makes a site's atoms differ, the largest is given. An NQR line leaves out the hyperfine field of that order, which would split it.", "The remaining notes are on the crystal's structure and ground state.", "r²SCAN puts the magnetic metals Cr, Fe and Co too low in energy beside many of their compounds, so one that has been made can seem unstable, most of all where that element is among its competing phases."], "caution": "The crystal's structure or ground state is in some doubt; see the notes after the results.", "structure": {"cell": {"a": 4.565, "b": 4.591, "c": 4.58}, "sites": [["V", "1a", 0, 0, 0], ["V", "2f", 0.2502, 0.5, 0.2528], ["Cr", "1a", 0, 0, 0.5019], ["Cr", "2h", 0.5, 0.2493, 0.7526], ["Si", "1b", 0, 0.5, 0.7519], ["Si", "1c", 0.5, 0, 0.2539]], "relaxed_in": "r²SCAN", "starting_structure": "a calculated one from the Open Quantum Materials Database"}, "values": {"sites": {"V1": {"Vzz_1e21_V_per_m2": 1.49, "asymmetry": 0.5, "Vzz_axis": "along c (towards a neighbouring Cr)", "isotope": "51V", "quadrupole_coupling_size_MHz": 1.87, "highest_NQR_line_MHz": 0.391}, "V2": {"Vzz_1e21_V_per_m2": 3.34, "asymmetry": 0.13, "Vzz_axis": "towards a neighbouring V", "isotope": "51V", "quadrupole_coupling_size_MHz": 4.2, "highest_NQR_line_MHz": 0.898}, "Cr1": {"Vzz_1e21_V_per_m2": 1.82, "asymmetry": 0.45, "isotope": "53Cr", "quadrupole_coupling_size_MHz": 6.59, "highest_NQR_line_MHz": 3.4}, "Cr2": {"Vzz_1e21_V_per_m2": 1.62, "asymmetry": 0.24, "isotope": "53Cr", "quadrupole_coupling_size_MHz": 5.87, "highest_NQR_line_MHz": 2.96}, "Si1": {"Vzz_1e21_V_per_m2": -0.72, "asymmetry": 0.25}, "Si2": {"Vzz_1e21_V_per_m2": 0.74, "asymmetry": 0.05}}}, "ground_state": {"method": "r²SCAN", "program": "dft", "energy_above_hull_meV_per_atom": 10, "magnetic_order": "antiferromagnetic"}, "notes_on_the_results": {"notes": ["By Löwdin's projections, V1's d orbitals hold 4.04 electrons, and dxy + dx²−y² − (dxz + dyz)/2 − dz² is −0.02, with z along the axis of Vzz; V2's d orbitals hold 4.08 electrons, and dxy + dx²−y² − (dxz + dyz)/2 − dz² is −0.14, with z along the axis of Vzz. These counts move charge from anions to cations, so they compare only between sites with like neighbours, and to about 0.03 electron. A positive imbalance makes Vzz more positive, but uneven p orbitals, which aren't counted, often outweigh it.", "At Cr1, Cr2, Si1 and Si2, a coarser mesh of k-points may change the gradient by up to a quarter, or by 0.04 × 10²¹ V/m² where it is small.", "The remaining notes are on the crystal's structure and ground state.", "Another structure of this formula, one from the Materials Project in space group R32, lies 5 meV per atom below the crystal.", "DFT often gives a metal weak moments that the real one lacks, so this one's may not be real."]}, "run_times": {"this_property": ["r²SCAN single point with electric field gradients, 2 runs (16 atoms, spin-polarised): 38 s (448 k-points) and 1.7 min (1,008 k-points) on 16 vCPUs (AMD EPYC).", "r²SCAN single point (16 atoms, 448 k-points, spin-polarised): 59 s on 16 vCPUs (AMD EPYC).", "Together these used 53 vCPU-minutes."]}}